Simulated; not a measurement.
{"formula": "ZnTe", "space_group": "F-43m", "property": "the band gap as a Kohn–Sham gap plus an explicit derivative discontinuity", "method": {"name": "the GLLB-SC potential, starting from the crystal as relaxed in r²SCAN+rVV10", "program": "GPAW 26.7.0", "run_in": "GLLB-SC", "in_general": "Kuisma and colleagues' potential (2010) models exact exchange, and jumps when an electron is added. It runs self-consistently on the ground state's structure, in any antiferromagnetic order, without spin–orbit coupling. Against measured gaps (Tran and Blaha's list, 2017), at measured cells, ours err by 0.35 eV without bias for 29 common s–p semiconductors. They average 0.8 eV too high for 19 wide-gap insulators, and 0.9 too low for four copper(I) compounds. GPAW gives the levels and the discontinuity, and our own scripts find the band edges. Any check in JDFTx uses pseudopotentials from an atomic solver of our own, since it can't read GPAW's files."}, "values": {"band_gap_in_GLLB-SC_in_eV": 2.05, "excess_of_the_least_direct_gap_over_the_band_gap_in_GLLB-SC_in_eV": 0}, "structure": {"cell": {"a": 6.082}, "sites": [["Zn", "4a", 0, 0, 0], ["Te", "4c", 0.25, 0.25, 0.25]], "relaxed_in": "r²SCAN+rVV10", "starting_structure": "a measured one from the Crystallography Open Database"}, "notes_on_the_results": {"notes": ["Band gap in GLLB-SC, by GPAW, on the structure that r²SCAN+rVV10 gave: 2.05 eV, direct, at Γ.", "The Kohn–Sham levels lie 1.49 eV apart, and the derivative discontinuity raises the empty ones by 0.56 eV.", "Band gap in r²SCAN+rVV10 itself, by our DFT code in the ground state: 1.83 eV, direct, at Γ."]}, "run_times": {"this_calculation": ["GPAW, GLLB-SC ground state and band-edge search (2 atoms, 6×6×6 k-mesh): 19 s on 16 vCPUs (AMD EPYC)."]}}